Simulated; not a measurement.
{"formula": "La5Ge3", "space_group": "P6_3/mcm", "property": "Bader charges", "method": {"name": "r²SCAN, with Bader's analysis of the density", "program": "our DFT code", "known_error": "In our tests on over 100 crystals, our DFT code's and VASP's mean charges of an element differed by 0.01 e in the median, and by about 0.3 e at most, in perchlorates, where our DFT code's match a calculation with all the electrons."}, "notes": ["Sites are numbered by element in the order of the structure's list, and are given only where an element's atoms differ by 0.05 e or more.", "A Bader charge is not an oxidation state: in a salt it's usually smaller, and in an alloy it also counts how the atoms share the space.", "Our own script averages the atoms' charges, and gives any maximum of the density on a bond between two like atoms of a non-metal or metalloid to those atoms.", "Electrons between the atoms, as in an electride, count as an atom's unless the density has a maximum there."], "caution": "The crystal's structure or ground state is in some doubt; see the notes after the results.", "values": {"mean_charges_e": {"La": 1.2, "Ge": -1.92}, "charges_of_unlike_sites_e": {"La1": 1.25, "La2": 1.16}, "mean_basin_volumes_Å3": {"La": 27.2, "Ge": 35.5}, "electrons_outside_the_atoms_per_formula_unit": 0.21}, "structure": {"cell": {"a": 9.028, "c": 6.955}, "sites": [["La", "4d", "1/3", "2/3", 0], ["La", "6g", 0.2502, 0, 0.25], ["Ge", "6g", 0.6091, 0, 0.25]], "relaxed_in": "r²SCAN", "starting_structure": "a calculated one from the Materials Project"}, "ground_state": {"method": "r²SCAN", "program": "our DFT code", "energy_above_hull_meV_per_atom": 39, "magnetic_order": "ferromagnetic"}, "notes_on_the_results": {"notes": ["The density has maxima away from the nuclei, whose 0.21 electrons per formula unit belong to no atom.", "The remaining notes are on the crystal's structure and ground state.", "DFT often gives a metal weak moments that the real one lacks, so this one's may not be real."]}, "run_times": {"this_property": ["Our DFT code, r²SCAN single point with Bader charges (16 atoms, 252 k-points, spin-polarised): 60 s on 16 vCPUs (AMD EPYC)."]}}